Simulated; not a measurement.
{"formula": "Li2SrSnS4", "space_group": "I-42m", "property": "orbital make-up of the electronic states", "method": {"name": "r²SCAN, with Löwdin's projections of the states", "program": "our DFT code", "known_error": "In our tests on 61 crystals, our DFT code and VASP agreed within 0.05 eV on a centre and 1 point on a share nine times in ten, but another choice of orbitals often changes a share by 10 to 60% of itself, and typically moves a centre by 0.1 eV, or by 0.3 for an early metal's d and 0.7 for a metal's p."}, "notes": ["Our DFT code projects the states on free atoms' orbitals, made orthogonal by Löwdin's method, and our own script averages over energy, so counts and shares are approximate.", "A shell's centre is the mean energy of the middle 80% of its filled states, over all its element's atoms, and its marks are the means around their 10% and 90% points. Its count includes its share of the bonds, so a formally empty shell has one too.", "Energies are from the valence-band top, and states are counted down to −17 eV. A shell may have gaps between its marks, so its centre is a mean and needn't be a level. Weight in a distant band can pull a mark far out, and the centre too.", "The shares of the highest filled and the lowest empty state are means over any states that are degenerate with them. Those within 0.3 eV can differ, since a flatter band nearby can outweigh that state.", "The rest of the states lies in shells that aren't named, such as most elements' outer s, or in no orbital, as between the atoms. Most metals' empty p shells aren't projected on, so their neighbours' counts and shares take in part of that weight.", "The empty d shell of Sr is projected on for the shares, and not for the counts.", "The d shell of Sr is wide enough to take in part of the neighbours' states, so its weight in the filled states can be too high.", "These states are calculated without spin–orbit coupling, which would split Sn 5p.", "The remaining notes are on the crystal's structure and ground state.", "The gap in r²SCAN is typically 20 to 30% too narrow, by our tests."], "values": {"filled_shells": {"Sn 5s": {"electrons_per_atom": 1.1, "centre_eV": -7.98, "lower_mark_eV": -12.7, "upper_mark_eV": -5.6}, "Sn 5p": {"electrons_per_atom": 2.0, "centre_eV": null, "lower_mark_eV": null, "upper_mark_eV": -2.0}, "S 3p": {"electrons_per_atom": 5.0, "centre_eV": -1.69, "lower_mark_eV": -3.8, "upper_mark_eV": -0.6}}, "shares_within_0.3_eV_of_the_valence_band_top_percent": {"S 3p": 97, "Sr 4d": 1, "Sn 5p": 1, "the rest": 2}, "shares_within_0.3_eV_of_the_conduction_band_bottom_percent": {"S 3p": 42, "Sn 5s": 32, "Sr 4d": 10, "Sn 5p": 2, "the rest": 14}, "shares_of_the_highest_filled_state_percent": {"S 3p": 99, "the rest": 1}, "shares_of_the_lowest_empty_state_percent": {"Sn 5s": 41, "S 3p": 28, "Sr 4d": 23, "the rest": 7}}, "structure": {"cell": {"a": 6.693, "c": 8.011}, "sites": [["Li", "4d", 0, 0.5, 0.25], ["Sr", "2a", 0, 0, 0], ["Sn", "2b", 0, 0, 0.5], ["S", "8i", 0.2074, 0.2074, 0.3289]], "relaxed_in": "r²SCAN", "starting_structure": "a measured one from the Crystallography Open Database"}, "ground_state": {"method": "r²SCAN", "program": "our DFT code", "energy_above_hull_meV_per_atom": 0, "magnetic_order": "none"}, "notes_on_the_results": {"notes": ["Part of Sn 5p lies far down, among the s bands, which pull its lower mark down to −11.7 eV, and can pull its centre too, which comes out at −5.48 eV, so neither is given as a value."]}, "run_times": {"this_property": ["Our DFT code, r²SCAN single point with density of states, 2 runs (8 atoms, 6×6×6 k-mesh, 12×12×12 k-mesh for the density of states): 14 s each on 16 vCPUs (AMD EPYC).", "Of these, the runs added for the analysis of the shells (methods run: r²SCAN) used 3.7 vCPU-minutes.", "Of these, the runs added for the analysis of the band edges (methods run: r²SCAN) used 3.7 vCPU-minutes.", "A calculation may also rest on runs that weren't added for it."]}}